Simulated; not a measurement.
{"property": "migration barrier, by several methods", "host": "Al2O3", "host_structure": "corundum", "defect": "interstitial Cl", "charge": 1, "unpaired_electrons": 0, "definition": "The highest point of the lowest path that was found on which the guest can travel without end in at least one direction, counted from the defect's lowest form (a form is a relaxed local minimum), at a fixed charge and spin. As for diffusion in equilibrium, the path needn't pass through that form, though a guest that starts there has to get out of it first. The guest may take a host atom's site while that atom stays beside it (within 3.3 Å for the lowest form, unless the path has a lower one, and about 4.7 Å on the way, or 0.3 Å more in the larger cell). It leaves out the energy to form the defect, and any trapping at others. That path is r²SCAN's, for travel in all three dimensions. A rough first look in r²SCAN tried the charges +1 and −1. This one was taken as the lowest of those over part of the gap. It needn't be the stable one at a given Fermi level.", "in_every_method": "The structures are r²SCAN's, in fixed supercells on the host's r²SCAN lattice, and the other methods' values are at those. A method shares the doubts of those that it builds on. There is no zero-point, thermal or spin–orbit term, and the two functionals have no added dispersion term. The values are for supercells with no spin polarisation, and a state with opposite moments on two parts of the defect can be lower. A charged cell has a uniform background, and no correction, which would nearly cancel in a barrier.", "check_against_measurements": "The only measured barriers of interstitials in oxides were of H, Li and He in TiO₂, SnO₂ and In₂O₃. The methods agreed far better with each other than with those. The search can miss a lower form or path, which no later method would mend, and a measured barrier can include trapping or be along a harder direction.", "methods": [{"method": "r²SCAN", "program": "dft", "how": "Plane-wave PAW DFT, on the host's r²SCAN lattice, with the supercell fixed and all atoms free. Forms were relaxed from many starts and joined by climbing-image elastic bands, in r²SCAN at 420 eV, in 80 sites with one mean-value k-point. The search then went on from its low forms and hops in 270 sites with the Γ point. In all it took 198 relaxations and 162 bands in r²SCAN. r²SCAN's barrier is from single points on the deciding structures, at 520 eV with one mean-value k-point. Those runs were made earlier, and aren't among the times below.", "known_error": "It missed 5 measured barriers in oxides by 0.42 eV on average (at worst 1.16 too low).", "barrier_eV": 1.63}, {"method": "HSE06", "program": "dft", "how": "r²SCAN's value, plus the change from r²SCAN to HSE06 in self-consistent single points, in 80 sites at 520 eV with one mean-value k-point.", "known_error": "It missed 5 measured barriers in oxides by 0.44 eV on average (at worst 1.17 too low).", "barrier_eV": 1.69}, {"method": "RPA+ on r²SCAN's orbitals", "program": "dft", "how": "r²SCAN's value, plus the change from r²SCAN to exact exchange with random-phase correlation and a local short-range correction, evaluated once on r²SCAN's orbitals. That is for the whole cell of 80 sites at 500 eV, without the cores' correlation, at the one k-point (½, ½, 0).", "known_error": "It missed 5 measured barriers in oxides by 0.47 eV on average (at worst 1.16 too low). Another k-point moved its change by up to 0.24 eV in a test with a small gap, and by 0.03 or less in four others.", "barrier_eV": 1.76, "each_run_with_its_scf": ["5.2 minutes on 32 vCPUs, with 14 GiB", "5.3 minutes on 32 vCPUs, with 14 GiB"]}, {"method": "RPA+ on HSE06's orbitals", "program": "dft", "how": "HSE06's value, plus the change from HSE06 to exact exchange with random-phase correlation and a local short-range correction, evaluated once on HSE06's orbitals. That is for the whole cell of 80 sites at 500 eV, without the cores' correlation, at the one k-point (½, ½, 0).", "known_error": "It missed 5 measured barriers in oxides by 0.47 eV on average (at worst 1.16 too low). Other k-points moved its change by up to 0.05 eV in five hops in Si and Ge.", "barrier_eV": 1.73, "each_run_with_its_scf": ["7.5 minutes on 32 vCPUs, with 20 GiB", "7.2 minutes on 32 vCPUs, with 20 GiB"]}, {"method": "CCSD(T) embedded in RPA+", "program": "dft", "how": "The value in RPA+ on HSE06's orbitals, plus the change when coupled cluster with singles, doubles and perturbative triples replaces it for 78 electrons on and around 1 Cl, 9 O and 5 Al, in the same cell and at the same k-point. It keeps about 8 to 11 virtual natural orbitals for each occupied one, with an MP2 correction for more. The rest of the crystal stays in RPA+.", "known_error": "It missed 5 measured barriers in oxides by 0.46 eV on average (at worst 1.13 too low). A larger region or more virtual orbitals moved it by up to 0.03 eV in five simple closed-shell hops.", "barrier_eV": 1.72, "each_run_with_its_scf_and_rpa": ["28.0 minutes on 60 vCPUs, with 42 GiB", "60.8 minutes on 60 vCPUs, with 42 GiB"]}], "warnings_in_those_runs": {"correlation_precision": "With these settings, the correlated method runs partly below double precision."}, "structures": {"about": "r²SCAN's places in the smaller cell, in Å, of the atoms near the change, at the minimum and then at the saddle, where like atoms are paired by nearness. The saddle needn't lie beside the minimum, so the arrows needn't show a single hop, and an atom's periodic image may be nearer to the guest than the place that is shown. A star marks CCSD(T)'s region.", "unit_cell_ang": [[4.759, 0.0, 0.0], [-2.379, 4.121, 0.0], [0.0, 0.0, 12.995]], "supercell_ang": [[4.759, 8.242, 0.0], [-4.759, 8.242, 0.0], [0.0, -5.495, 8.663]], "atoms": ["Cl* 0.00 0.00 0.00 → 0.46 -0.63 -1.23", "O* 0.16 1.67 2.34 → -0.19 -0.10 0.44", "Al* -0.92 -1.64 -1.07 → -0.96 -1.71 -0.10", "O* 1.40 1.05 2.12 → 0.85 1.24 2.14", "O* 0.62 -1.44 -2.27 → 0.90 -1.54 -2.59", "O* -2.48 -1.56 -0.12 → -2.64 -1.48 -0.08", "O* 0.10 -2.82 -0.11 → 0.22 -2.97 -0.03", "Al* -1.17 1.52 1.23 → -0.83 1.36 1.30", "O* -1.61 -2.73 -2.30 → -1.50 -2.63 -2.19", "Al* 1.97 -0.16 0.86 → 1.65 -0.07 0.92", "Al* 1.57 2.79 2.98 → 1.57 2.73 2.93", "O* -1.55 -0.15 -2.25 → -1.61 0.00 -2.45", "O* -1.69 2.97 2.08 → -1.54 2.84 2.05", "Al* -0.89 1.44 -1.55 → -0.90 1.40 -1.58", "O* -1.53 -2.86 2.06 → -1.50 -2.75 1.88", "O -1.79 -0.03 2.05 → -1.80 -0.02 2.13", "O 0.09 2.83 4.38 → 0.10 2.74 4.25", "O 0.93 -1.33 2.12 → 0.90 -1.36 2.19", "O 0.81 1.45 -2.24 → 0.84 1.53 -2.37", "Al 1.56 -0.04 -3.08 → 1.67 0.07 -3.28", "O 2.36 -1.59 -0.10 → 2.38 -1.61 0.02", "O 0.64 4.13 2.09 → 0.64 4.06 2.05", "O -2.34 1.34 -0.14 → -2.26 1.30 -0.12", "Al -0.81 -1.39 -3.62 → -0.88 -1.38 -3.54", "Al 1.59 -2.79 -1.42 → 1.67 -2.92 -1.37", "Al 1.63 -0.09 3.55 → 1.57 -0.02 3.47", "O -0.07 -0.13 4.23 → -0.09 -0.14 4.26", "O -0.16 2.63 -0.11 → -0.08 2.50 -0.13", "Al -3.26 -2.83 -1.42 → -3.19 -2.77 -1.46", "Al -0.83 -4.15 0.77 → -0.81 -4.27 0.79", "O -2.48 -4.06 -0.08 → -2.44 -4.03 -0.09", "Al -0.84 4.11 3.43 → -0.79 4.11 3.39", "O 2.54 1.32 -0.08 → 2.44 1.30 -0.07", "Al -3.18 -2.79 1.24 → -3.28 -2.78 1.24", "Al -0.79 -1.37 2.89 → -0.82 -1.38 2.96", "O 2.28 1.47 4.31 → 2.27 1.47 4.25", "Al -0.81 1.38 5.07 → -0.81 1.35 5.08", "O 3.19 -0.15 -2.23 → 3.20 -0.14 -2.27", "Al -3.24 -0.10 0.73 → -3.25 0.01 0.78", "Al -0.81 4.15 0.76 → -0.79 4.03 0.73", "Al 1.57 -2.83 1.26 → 1.63 -2.84 1.31", "Al 1.55 2.69 -0.90 → 1.57 2.71 -0.95", "O -2.46 1.48 4.24 → -2.40 1.50 4.15", "Al -0.82 -4.19 -3.09 → -0.81 -4.12 -3.05", "O 0.10 -0.01 -4.41 → 0.14 -0.04 -4.44"]}, "run_times": ["r²SCAN single point, in the DFT code, 2 runs (81 atoms): 7 s each on 16 vCPUs (AMD EPYC).", "HSE06 single point, in the DFT code, 2 runs (81 atoms): 22 to 23 s each on 16 vCPUs (AMD EPYC).", "RPA+ single point on r²SCAN's orbitals, in the DFT code, 2 runs (81 atoms): 315 to 323 s each on 32 vCPUs (AMD EPYC).", "RPA+ single point on HSE06's orbitals, in the DFT code, 2 runs (81 atoms): 434 to 449 s each on 32 vCPUs (AMD EPYC).", "CCSD(T) within RPA+ single point on HSE06's orbitals, in the DFT code, 2 runs (81 atoms): 1,681 to 3,650 s each on 60 vCPUs (AMD EPYC, Intel Xeon)."]}